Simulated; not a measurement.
{"formula": "Ca3Al2Si3O12", "space_group": "Ia-3d", "property": "elastic stiffness", "method": {"name": "r²SCAN, from the stresses under strains of about 1% with the atoms relaxed, at 0 K", "program": "dft", "known_error": "In our tests of r²SCAN on semiconductors and insulators without moments, the bulk modulus was typically 6% from the measured one (167 crystals), and the shear modulus 4%, mostly too high (57)."}, "notes": ["The constants are the independent ones, in Voigt's notation.", "The first three moduli are a polycrystal's, as Hill's means of Reuss's and Voigt's bounds, and they give the sound speeds and the Debye temperature. The hydrostatic bulk modulus is a single crystal's, in the limit of zero pressure. The minimum conductivity is Cahill's estimate of what vibrations alone would carry in the same solid fully disordered, at high temperature, and isn't the crystal's.", "An elastically stable crystal can still have unstable vibrations.", "The remaining notes are on the crystal's structure and ground state.", "The gap in r²SCAN is typically 20 to 30% too narrow, by our tests."], "structure": {"cell": {"a": 11.846}, "sites": [["Ca", "24c", 0.125, 0, 0.25], ["Al", "16a", 0, 0, 0], ["Si", "24d", 0.375, 0, 0.25], ["O", "96h", 0.0383, 0.0451, 0.6512]], "relaxed_in": "r²SCAN", "starting_structure": "a measured one from the Crystallography Open Database"}, "values": {"bulk_modulus_GPa": 171, "shear_modulus_GPa": 109, "young_modulus_GPa": 269, "poisson_ratio": 0.24, "elastically_stable": true, "elastic_constants_GPa": {"C11": 325, "C12": 93.6, "C44": 104}, "density_g_per_cm3": 3.6, "hydrostatic_bulk_modulus_GPa": 171, "bulk_modulus_bounds_GPa": [171, 171], "shear_modulus_bounds_GPa": [108, 109], "universal_anisotropy_index": 0.01, "bulk_over_shear_modulus": 1.57, "young_moduli_along_x_y_z_GPa": [283, 283, 283], "linear_compressibilities_along_x_y_z_per_TPa": [1.95, 1.95, 1.95], "longitudinal_sound_speed_km_per_s": 9.36, "transverse_sound_speed_km_per_s": 5.49, "mean_sound_speed_km_per_s": 6.09, "debye_temperature_K": 831, "minimum_lattice_thermal_conductivity_W_per_m_K": 2.4}, "measured": ["The measured bulk modulus is 168.4 GPa, at room temperature, by Brillouin spectroscopy, on a natural single crystal (Bass, Journal of Geophysical Research, 1989).", "The measured isotropic shear modulus is 108.9 GPa, at room temperature, by Brillouin spectroscopy, on a natural single crystal (Bass, Journal of Geophysical Research, 1989).", "The measured isotropic Poisson's ratio is 0.234, from the bulk and shear moduli (assessed by Schmitt, Treatise on Geophysics, 2015).", "The measured hardness is 11.3 GPa, a Knoop hardness, under 0.98 N, by indentation, on polycrystals with grains over 200 nm (Irifune et al., Nature Communications, 2016).", "The measured longitudinal speed of sound is 9.33 km/s, from the bulk and shear moduli (assessed by Schmitt, Treatise on Geophysics, 2015).", "The measured transverse speed of sound is 5.5 km/s, from the shear modulus (assessed by Schmitt, Treatise on Geophysics, 2015).", "The measured Debye temperature is 816 K, from the elastic constants, on a single crystal (assessed by Robie, USGS Open-File Report 88-663, 1988).", "The measured elastic constants are C₁₁ = 322 GPa, C₁₂ = 91 GPa and C₄₄ = 105 GPa, extrapolated from a composition of 99% grossular, at room temperature, by Brillouin scattering, on a single crystal (quoted by Erba et al., Physics and Chemistry of Minerals, 2014).", "Crystals usually soften as they warm, so a modulus that is measured at room temperature tends to lie below the true one at 0 K.", "A hardness depends on the load, and on the sample's defects and grain size.", "Measured: C11 321.7 GPa (grossular, garnet, single crystal, 298 K, 99 mol% grossular).", "Measured: C12 91.2 GPa (grossular, garnet, single crystal, 298 K, 99 mol% grossular).", "Measured: C44 104.6 GPa (grossular, garnet, single crystal, 298 K, 99 mol% grossular).", "Measured: C44 102.9 GPa (grossular garnet, single crystal, 300 K).", "Measured: Debye temperature 824 K (grossular garnet, 300 K).", "Measured: Debye temperature 819 K (298 K, from elastic constants).", "Measured: Poisson's ratio 0.237 (grossular garnet, 300 K, isotropic average from elastic moduli).", "Measured: Poisson's ratio 0.24 (grossular).", "Measured: bulk modulus 167.8 GPa (grossular garnet, 300 K, adiabatic).", "Measured: bulk modulus 166.6 GPa (grossular garnet, 300 K, isothermal).", "Measured: bulk modulus 169 GPa (garnet, 298 K).", "Measured: density 3.65 g/cm³ (grossular, single crystal).", "Measured: density 3.6 g/cm³ (grossular garnet, from unit cell).", "Measured: density 3.595 g/cm³ (garnet (grossular)).", "Measured: longitudinal speed of sound 9.31 km/s (grossular, 298 K, Voigt-Reuss-Hill average).", "Measured: longitudinal speed of sound 9.31 km/s (grossular (garnet)).", "Measured: mean speed of sound 5.981 km/s (measured elastic constants).", "Measured: shear modulus 106.9 GPa (grossular garnet, 300 K).", "Measured: shear modulus 104 GPa (garnet, 298 K).", "Measured: shear modulus 108.9 GPa (grossular, garnet, single crystal, 298 K, 99 mol% grossular).", "Measured: transverse speed of sound 5.43 km/s (grossular (garnet)).", "Measured: transverse speed of sound 5.453 km/s (grossular garnet, 300 K, isotropic average from elastic moduli).", "Measured: transverse speed of sound 5.498 km/s (295 K, Voigt-Reuss-Hill average of measured elastic constants)."], "ground_state": {"method": "r²SCAN", "program": "dft", "energy_above_hull_meV_per_atom": 0, "magnetic_order": "none"}, "run_times": {"this_property": ["r²SCAN relaxation in a fixed cell for the elastic constants, 2 runs (80 atoms, 3×3×3 k-mesh, 5 steps): 2.6 min each on 4 vCPUs (Intel Xeon 6975P-C)."]}}